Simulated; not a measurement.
{"step": "Ru(cyclo[CCHCHCHCH])* → Ru* + cyclo[CCHCHCHCH]*", "face": "Ru(10-11)", "about": "Part of a network of reactions for the thermal atomic layer deposition of Ru on itself. The slab was cut from the crystal at rev-vdW-DF2's lattice (a = 2.711, c = 4.276 Å), and is 6.5 Å thick, with its lowest 50% of atoms held. In rev-vdW-DF2 its surface energy is 10% above that of the lowest face that was tried, (0001). In rev-vdW-DF2's tests of this slab with Cl, CO and an adatom, a finer k-mesh than the energies' moved an energy of adsorption by up to 0.02 eV (1.0%), a wider cell (where the site was the same) by 0.008 eV (0.4%), and more held layers by 0.09 eV (4.8%), where the percentages are of those energies' mean size.", "method": "Plane-wave PAW DFT in our DFT code. rev-vdW-DF2 made the structures and vibrations, from starts that learned potentials proposed, and r²SCAN+rVV10, optB88-vdW and RPBE are single points on those structures. optB88-vdW is close kin to rev-vdW-DF2, so their agreement shows little, and RPBE has no dispersion, so it binds large fragments too weakly. A star marks what is adsorbed. Each fragment is alone in its cell on a clean face, where a film that grows is crowded and rough. Energies are electronic, with no zero-point energy unless they say so. The slab is Ru56, with its lowest 28 atoms held, in a cell of 0.93 nm² by 22.5 Å, with a dipole correction. Its k-mesh is 2×2 shifted for structures and 3×3 for energies, which are extrapolated from a Gaussian smearing of 0.2 eV. Each energy had a search for lower electronic states. rev-vdW-DF2's also tested for a magnet, and the other methods have spin only where it found one. Wavenumbers are with the slab held still, so by the reduced mass the stretch of a bond to one of its atoms is too low, by up to about half where that atom is much the lighter. Reactants and products are each at their lowest found, and apart, from runs that aren't among those timed here. Atoms count as bonded within 1.22 times the sum of their covalent radii plus 0.1 Å, and hollows of different stacking aren't told apart.", "search": "The learned potential PET-MAD began 32 scans, and refined the lowest, which it also tried at 24 other places. Another learned potential climbed from 32 copies of the lowest tops. DFT tried 3 of the lowest paths, and a lower one may exist. Moves between sites and conformers are taken to be faster than the step. One calculator jumped between all these structures, which is the likely cause of any warning on its trajectory's energy.", "known_errors": ["Against 15 barriers of small molecules on Ru, Rh, Ir and NiAl, derived from measurements (three are those of functionals that match molecular beams, one of them RPBE), the mean absolute error was 0.41 eV (46% of the mean size) in rev-vdW-DF2, 0.50 (55%) in r²SCAN+rVV10, 0.35 (39%) in optB88-vdW and 0.16 (18%) in RPBE. On average rev-vdW-DF2 put the 7 from the gas 0.56 eV (77%) too low, the 5 splittings on the surface 0.29 eV (31%) too low and the 3 recombinations 0.28 eV (22%) too high. In rev-vdW-DF2, 29 differences between them of over 0.2 eV (0.87 on average) were 58% off, and 86% had the right sign. So rev-vdW-DF2 missed our pass mark (0.2 eV and 25%, with differences under 50% off and 85% right in sign). RPBE met it. Trends between faces are barely tested. No measured case had a halogen, a precursor or a large ligand, or was on Mo or a silicide.", "In all 26 whole reactions that were checked against tabulated enthalpies (of metal halides, carbonyls and RuO₄), all four methods put the way from the gaseous precursor to the film too far uphill, by a mean 1.6 to 1.9 eV a molecule (47% to 57% of the mean size). Their spread doesn't show this error, and how it's shared among the steps is unknown.", "A random 162 steps were searched again on PET-MAD alone, about three times as hard and from another seed. In rev-vdW-DF2 its top was over 0.1 eV lower (about 14% of a typical barrier) in 24, and that much higher in 11. Only 10 of the lower ones were converged saddles that lead to the products, and those were at most 0.5 eV lower.", "As a test of the program alone, VASP made r²SCAN+rVV10 single points on the same structures for 1099 steps of smaller fragments without spin. Its barriers differed from our DFT code's by a mean 0.004 eV (0.6% of their mean size), and by at most 0.03."], "outcome": "The top is a saddle that was converged on DFT's forces, with a negative curvature along its mode. DFT relaxations from its two sides gave the structures before and after it. Those could stop at 0.05 eV/Å, so either may be a shelf and no true minimum.", "top_above_the_reactants_eV": {"rev-vdW-DF2": 0.66, "r²SCAN+rVV10": 0.74, "optB88-vdW": 0.66, "RPBE": 0.68, "range": "0.08 eV, 12% of their mean size (0.08 eV without RPBE)"}, "reaction_energy_eV": {"rev-vdW-DF2": -0.04, "r²SCAN+rVV10": -0.01, "optB88-vdW": 0.01, "RPBE": 0.01, "range": "0.05 eV, of values near zero (0.05 eV without RPBE)", "signs": "too near zero to tell"}, "rates": {"about": "By transition-state theory, at kT/h over the highest in free energy of the top and the two sides, with no tunnelling, diffusion or count of equivalent paths. Where two fragments meet, a constant is per site, and is to be multiplied by both coverages. The adsorbate's atoms vibrate harmonically on a rigid slab, with imaginary modes and those under 50 cm⁻¹ raised to that, which understates the entropy of what is loosely bound.", "°C": [200, 300, 400], "forward": {"rev-vdW-DF2_zero_point_change_to_the_top_eV": -0.05, "rev-vdW-DF2_prefactor_over_the_top_at_300_°C_per_s": "1.3e+13", "log10_rate_constant_per_s": {"rev-vdW-DF2": [6.5, 7.7, 8.6], "r²SCAN+rVV10": [5.6, 7.0, 7.9], "optB88-vdW": [6.5, 7.7, 8.5], "RPBE": [6.4, 7.6, 8.4], "range": [0.9, 0.7, 0.7], "range_without_RPBE": [0.9, 0.7, 0.7]}}, "backward": {"rev-vdW-DF2_zero_point_change_to_the_top_eV": 0.0, "rev-vdW-DF2_prefactor_over_the_top_at_300_°C_per_s": "2.2e+13", "log10_rate_constant_per_s": {"rev-vdW-DF2": [5.8, 7.1, 8.1], "r²SCAN+rVV10": [5.3, 6.7, 7.7], "optB88-vdW": [6.3, 7.6, 8.5], "RPBE": [6.2, 7.5, 8.4], "range": [1.0, 0.9, 0.8], "range_without_RPBE": [1.0, 0.9, 0.8]}}}, "in_rev-vdW-DF2": {"apart": {"Ru(cyclo[CCHCHCHCH])*": "Ru to 4 Ru; C to 1 Ru (×5)", "Ru*": "Ru to 4 Ru", "cyclo[CCHCHCHCH]*": "C to 2 Ru (×2); C to 1 Ru (×3)"}, "along_the_path": {"before": {"eV_against_the_top_on_the_structures_mesh": -0.37, "parting_Ru1–C2_Å": 2.07, "bonded": "Ru to 4 Ru; C to 1 Ru (×5)"}, "top": {"eV_against_the_top_on_the_structures_mesh": 0.0, "parting_Ru1–C2_Å": 2.6, "bonded": "Ru to 4 Ru; C to 1 Ru (×5)"}, "after": {"eV_against_the_top_on_the_structures_mesh": -0.2, "parting_Ru1–C2_Å": 3.25, "bonded": "Ru to 4 Ru; C to 3 Ru; C to 1 Ru (×3)"}}, "at_the_top": {"bonds_to_the_slab_Å": {"Ru1–Ru(s)": [2.44, 2.46, 2.52, 2.6], "C2–Ru(s)": [2.14], "C3–Ru(s)": [2.15], "C5–Ru(s)": [2.38], "C7–Ru(s)": [2.45], "C9–Ru(s)": [2.13]}, "own_bonds_Å": {"C2–C3": 1.47, "C3–C5": 1.44, "C5–C7": 1.45, "C2–C9": 1.48, "C7–C9": 1.47}, "bader_charge_e": -0.56, "bader_charges_e": {"Ru1": 0.02, "C2": -0.28, "C3": -0.14, "C5": -0.12, "C7": -0.14, "C9": -0.14}, "work_function_eV": {"clean": 5.2, "with_it": 4.34}, "d_band_centre_of_the_bonded_atoms_when_clean_eV": -1.38, "largest_move_of_a_slab_atom_Å": 0.12, "wavenumbers_cm-1": "130i 62 91 96 159 198 210 316 342 572 577 709 739 740 765 783 842 913 945 988 1015 1096 1196 1231 1295 1315 3013 3059 3071 3120", "structure_Å": "Ru1 0.00 0.00 1.52; C2 1.52 2.11 1.68; C3 2.92 2.13 2.09; H4 3.48 1.27 2.47; C5 3.36 3.50 2.22; H6 4.31 3.82 2.64; C7 2.21 4.37 2.06; H8 2.13 5.34 2.55; C9 1.04 3.51 1.80; H10 0.05 3.75 2.18; Ru(s) 1.08 -1.50 -0.20; Ru(s) 1.13 1.25 -0.25; Ru(s) -1.54 1.26 0.07; Ru(s) -1.53 -1.55 0.10; Ru(s) 3.42 2.53 0.04; Ru(s) 3.33 5.28 0.08; Ru(s) 1.08 3.91 -0.29"}}, "doubts": ["Some of these results are doubtful; see the notes after them."], "notes_on_the_results": {"doubts": ["Ru(cyclo[CCHCHCHCH])* has a ring that lies on the slab, and holds its Ru by only one carbon, so it's well on the way to splitting."]}, "run_times": ["a search for a fragment's poses with the learned potential PET-MAD (66 atoms): 436 s on 16 vCPUs (Intel Xeon).", "a search for a step's saddles with the learned potential PET-MAD (66 atoms): 1,750 s on 16 vCPUs (AMD EPYC).", "rev-vdW-DF2 search for a saddle and its ends in our DFT code, with the learned potential PET-MAD choosing the steps, 2 runs (66 atoms): 471 to 2,121 s each on 16 vCPUs (AMD EPYC, Intel Xeon).", "rev-vdW-DF2 relaxation of a slab in our DFT code (56 atoms): 27 s on 16 vCPUs (AMD EPYC).", "rev-vdW-DF2 single point on a slab in our DFT code, with a search for lower electronic states, 3 runs (56 to 66 atoms): 19 to 358 s each on 16 vCPUs (AMD EPYC).", "r²SCAN+rVV10 single point on a slab in our DFT code, with a search for lower electronic states, 2 runs (56 to 66 atoms): 93 to 134 s each on 16 vCPUs (AMD EPYC).", "optB88-vdW single point on a slab in our DFT code, with a search for lower electronic states, 2 runs (56 to 66 atoms): 43 to 45 s each on 16 vCPUs (AMD EPYC).", "RPBE single point on a slab in our DFT code, with a search for lower electronic states, 2 runs (56 to 66 atoms): 39 to 65 s each on 16 vCPUs (Intel Xeon).", "searches for saddles and their ends with a learned potential, and not DFT (66 atoms): 23 s on one shared H100.", "rev-vdW-DF2 force constants of an adsorbate by finite differences in our DFT code, 2 runs (66 atoms): 450 to 656 s each on 16 vCPUs (AMD EPYC, Intel Xeon)."]}